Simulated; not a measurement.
{"formula": "Ta2MoSe6", "space_group": "C2/m", "property": "plasma frequency and Fermi velocity", "method": {"name": "r²SCAN+rVV10", "program": "The DFT code and BoltzTraP2 26.3.1", "known_error": "In our tests on 28 metals, its plasma frequencies missed the measured ones by 13% in the median and were mostly too high, most of all in the magnets Fe and FeSn, at 1.7 and 2.6 times the measured."}, "notes": ["BoltzTraP2 interpolated the bands from 13371 irreducible k-points. The sums over the Fermi surface are at 300 K, without spin–orbit coupling. The plasma frequency is Drude's, unscreened. All electrons are taken to have one mean free path λ, which isn't calculated. Correlations that make electrons heavier are left out."], "values": {"plasma_frequency_eV": 1.68, "rms_fermi_velocity_1e5_m_per_s": 2.93, "resistivity_times_mean_free_path_1e-16_ohm_m2": 56.0, "lowest_plasma_frequency_eV": 0.9, "highest_plasma_frequency_eV": 2.46, "resistivity_times_mean_free_path_along_best_axis_1e-16_ohm_m2": 29.2, "resistivity_times_mean_free_path_along_worst_axis_1e-16_ohm_m2": 148}, "structure": {"cell": {"a": 16.447, "b": 3.451, "c": 7.513, "beta": 111.26}, "sites": [["Ta", "4i", 0.3527, 0, 0.7082], ["Mo", "2a", 0, 0, 0], ["Se", "4i", 0.1681, 0, 0.0647], ["Se", "4i", 0.1734, 0, 0.567], ["Se", "4i", 0.4912, 0, 0.2504]], "relaxed_in": "r²SCAN+rVV10", "starting_structure": "a calculated one from the Alexandria database"}, "ground_state": {"method": "r²SCAN+rVV10", "program": "dft", "energy_above_hull_meV_per_atom": 50, "magnetic_order": "none"}, "notes_on_the_results": {"notes": ["The plasma frequency is 2.46 eV along b, 1.27 normal to the ab plane and 0.90 along a, with a root mean square of 1.68. On their own k-mesh, these sums have 0.28 states per eV and atom at the Fermi level.", "The resistivity times λ is 29.2 × 10⁻¹⁶ Ω m² along b, 80.1 normal to the ab plane and 148 along a, with a harmonic mean of 56.0."]}, "run_times": {"this_property": ["r²SCAN+rVV10 single point with band energies, 22 runs (9 atoms, 240 k-points): from 9 s (bands at 352 k-points) to 40 s (bands at 1,671 k-points) on 16 vCPUs (AMD EPYC), summing to 10 min.", "BoltzTraP2, band interpolation and Boltzmann transport, 4 runs (9 atoms, 5 bands): from 3 s (112 irreducible k-points) to 22 s (2,269 irreducible k-points) on 4 vCPUs (AMD EPYC), summing to 32 s.", "BoltzTraP2, band interpolation and Boltzmann transport, 2 runs (9 atoms, 5 bands): 3.4 min (6,202 irreducible k-points) and 9.5 min (13,371 irreducible k-points) on 32 vCPUs.", "Together these used 9.7 vCPU-hours."]}}